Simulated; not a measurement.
{"formula": "Y2HfAlN", "space_group": "P4/mmm", "property": "orbital make-up of the electronic states", "method": {"name": "r²SCAN, with Löwdin's projections of the states", "program": "our DFT code", "known_error": "In our tests on 61 crystals, our DFT code and VASP agreed within 0.05 eV on a centre and 1 point on a share nine times in ten, but another choice of orbitals often changes a share by 10 to 60% of itself, and typically moves a centre by 0.1 eV, or by 0.3 for an early metal's d and 0.7 for a metal's p."}, "notes": ["Our DFT code projects the states on free atoms' orbitals, made orthogonal by Löwdin's method, and our own script averages over energy, so counts and shares are approximate.", "A shell's centre is the mean energy of the middle 80% of its filled states, over all its element's atoms, and its marks are the means around their 10% and 90% points. Its count includes its share of the bonds, so a formally empty shell has one too.", "What a shell has below the lowest energy that is counted, as in the 2s bands of N, O and F, is left out, so its count can be short.", "Energies are from the Fermi level, and states are counted down to −12 eV. A shell may have gaps between its marks, so its centre is a mean and needn't be a level. Weight in a distant band can pull a mark far out, and the centre too.", "Densities of states are of both spins, and are converged to about 5%, except beside narrow peaks and in dips. Those at the Fermi level are averaged over about 0.1 eV, so beside a steep edge they take in its tail.", "The rest of the states lies in shells that aren't named, such as most elements' outer s, or in no orbital, as between the atoms. Most metals' empty p shells aren't projected on, so their neighbours' counts and shares take in part of that weight.", "The d shell of Y is wide enough to take in part of the neighbours' states, so its weight in the filled states and at the Fermi level can be too high.", "These states are calculated without spin–orbit coupling, which would split Hf 5d."], "values": {"filled_shells": {"Y 4d": {"electrons_per_atom": 2.0, "centre_eV": -2.3, "lower_mark_eV": -5.3, "upper_mark_eV": -0.3}, "Hf 5d": {"electrons_per_atom": 2.6, "centre_eV": -2.23, "lower_mark_eV": -5.3, "upper_mark_eV": -0.2}, "Al 3p": {"electrons_per_atom": 2.4, "centre_eV": -1.96, "lower_mark_eV": -3.5, "upper_mark_eV": -1.1}, "N 2p": {"electrons_per_atom": 4.1, "centre_eV": -4.47, "lower_mark_eV": -5.9, "upper_mark_eV": -3.2}}, "states_at_the_fermi_level_per_eV_per_atom": 0.67, "mean_states_per_eV_per_atom_in_ranges_from_the_fermi_level": {"−1.5 to 0 eV": 0.46, "−0.3 to 0 eV": 0.57, "0 to 0.3 eV": 0.63, "0 to 1.5 eV": 0.7}, "shares_at_the_fermi_level_percent": {"Y 4d": 45, "Hf 5d": 38, "Al 3p": 3, "N 2p": 3, "the rest": 11}, "states_at_the_fermi_level_per_eV_per_atom_of_its_element": {"Y 4d": 0.76, "Hf 5d": 1.28, "Al 3p": 0.12, "N 2p": 0.084}}, "structure": {"cell": {"a": 4.787, "c": 4.373}, "sites": [["Y", "2e", 0, 0.5, 0.5], ["Hf", "1a", 0, 0, 0], ["Al", "1c", 0.5, 0.5, 0], ["N", "1b", 0, 0, 0.5]], "relaxed_in": "r²SCAN", "starting_structure": "a calculated one from the Alexandria database"}, "ground_state": {"method": "r²SCAN", "program": "our DFT code", "energy_above_hull_meV_per_atom": 115, "magnetic_order": "none"}, "notes_on_the_results": {"notes": ["Within 1.5 eV of the Fermi level the density of states, per eV and atom and averaged over about 0.1 eV, is highest (1.31) at +1.30 eV. Within 1.5 eV of the Fermi level it is lowest (0.31) at −0.70 eV."]}, "run_times": {"this_property": ["Our DFT code, r²SCAN single point with density of states (5 atoms, 8×8×8 k-mesh, 2,940-point k-mesh for the density of states): 33 s on 4 vCPUs (Intel Xeon)."]}}